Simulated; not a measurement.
{"formula": "HfNiSn", "space_group": "F-43m", "property": "the elastic constants, and the bulk, shear and Young's moduli", "method": {"name": "small strains, starting from the crystal as relaxed in PBE", "program": "our DFT code", "run_in": "PBE", "as_run": ["Our DFT code strained the relaxed crystal, in PBE."], "in_general": "The cell is strained slightly along each independent direction, its atoms are relaxed, and the elastic constants are read from the stresses, in the ground state's own method and magnetic order. The moduli are Hill's means for a dense polycrystal at 0 K. They say how a perfect crystal gives at first, and nothing of when it yields or breaks. Our DFT code, VASP or ABINIT gives the forces and stresses, and our own scripts fit the constants to them. Outside our DFT code they also relax the atoms, and they correct VASP's stress for its cutoff."}, "notes": ["Our DFT code strained the relaxed crystal, in PBE."], "structure": {"cell": {"a": 6.123}, "sites": [["Hf", "4a", 0, 0, 0], ["Ni", "4c", 0.25, 0.25, 0.25], ["Sn", "4b", 0.5, 0.5, 0.5]], "relaxed_in": "PBE", "starting_structure": "a calculated one from the Materials Project"}, "values": {"bulk_modulus_in_GPa": 127, "shear_modulus_in_GPa": 77, "Young's_modulus_in_GPa": 193}, "notes_on_the_results": {"notes": ["Elastic constants in GPa (atoms relaxed under strains of about 1%): C₁₁ = 238, C₁₂ = 70.9, C₄₄ = 73.2.", "A polycrystal, by Hill's mean: bulk modulus 127 GPa, shear modulus 77.3 GPa, Young's modulus 193 GPa, Poisson's ratio 0.25."]}, "run_times": {"this_calculation": ["Our DFT code, PBE relaxation in a fixed cell for the elastic constants, 2 runs (3 atoms, 17×17×17 k-mesh): 24 s (3 steps) and 31 s (5 steps) on 16 vCPUs (AMD EPYC)."]}}